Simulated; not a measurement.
{"formula": "Ba4GeP", "space_group": "P4/mmm", "property": "Raman spectrum", "method": {"name": "harmonic modes at Γ, from force constants by displacements in r²SCAN", "program": "The DFT code, with our own scripts for the modes and their symmetries", "known_error": "In our tests on 8 metals, half of 23 measured Raman lines were met within 2.1%, but three were 13 to 15% off."}, "notes": ["The lines' areas aren't calculated.", "Scattering by magnons is left out.", "The k-points can move a metal's low modes far: in our tests a denser mesh raised one by half in one metal, and made a large imaginary one real in another."], "caution": "Some of these results are doubtful; see the notes after them.", "values": {"lines_allowed_by_symmetry": 4, "strongest_line_cm-1": null, "strongest_line_percent_of_area": null, "strongest_line_efficiency_1e-9_per_cm_per_sr": null, "total_efficiency_1e-9_per_cm_per_sr": null, "lines": [{"frequency_cm-1": 47, "symmetry": "Eg", "kinetic_energy_and_motion": "Ba 100%"}, {"frequency_cm-1": 79, "symmetry": "Eg", "kinetic_energy_and_motion": "Ba 100%"}, {"frequency_cm-1": 81, "symmetry": "B1g", "kinetic_energy_and_motion": "Ba 100%"}, {"frequency_cm-1": 91, "symmetry": "A1g", "kinetic_energy_and_motion": "Ba 100%"}], "optical_modes_by_where_symmetry_allows_them": {"Raman": "A1g + B1g + 2Eg", "infrared": "2A2u + 3Eu", "neither Raman nor infrared": "B2u"}}, "structure": {"cell": {"a": 5.556, "c": 7.836}, "sites": [["Ba", "4i", 0, 0.5, 0.2564], ["Ge", "1a", 0, 0, 0], ["P", "1d", 0.5, 0.5, 0.5]], "relaxed_in": "r²SCAN", "starting_structure": "a calculated one from the Alexandria database"}, "ground_state": {"method": "r²SCAN", "program": "dft", "energy_above_hull_meV_per_atom": 7, "magnetic_order": "ferromagnetic", "kind_of_order_is_decided_in_this_method": false}, "notes_on_the_results": {"notes": ["In r²SCAN the crystal has no gap, so any laser would be in resonance.", "A separate calculation of its harmonic spectrum, by frozen waves, found no imaginary mode at its own wavevectors.", "The remaining notes are on the crystal's structure and ground state.", "DFT often gives a metal weak moments that the real one lacks, so this one's may not be real."]}, "run_times": {"this_property": ["r²SCAN finite-difference Γ-point phonons with their ground state (6 atoms, 392 k-points, spin-polarised): 98 s on 16 vCPUs (Intel Xeon)."]}}